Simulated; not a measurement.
{"reaction": "Ir(thd)(cod) → Ir(cod) + thd", "what": "Loss of thd from (1,5-cyclooctadiene)(2,2,6,6-tetramethyl-3,5-heptanedionato)iridium as a radical, in the gas", "ligands": {"thd": "2,2,6,6-tetramethyl-3,5-heptanedionato", "cod": "1,5-cyclooctadiene"}, "about": "Each species is calculated as one uncharged molecule in vacuum, in its lowest form found, whatever its form in a real solid, liquid or vapour. Molecules are chosen to fill series, and some have never been made.", "series": ["Loss of X from Ir(cod)X as a radical, in the gas"], "method": {"program": "The DFT code, in Gaussian basis sets, with all electrons and scalar relativity (X2C).", "structures": "Shapes, conformers and spins were searched with the learned potential OrbMol-v2. The lowest few of each spin were then relaxed in PBE0-D3(BJ), which also gave the harmonic vibrations. That used x2c-TZVPPall on C and H, and the energies' basis on other atoms.", "energies": "Single points on those structures, each with a search for lower electronic states, in x2c-TZVPPall (quadruple zeta from K on) with added diffuse functions, and with no counterpoise correction. Open shells are unrestricted, and so is a singlet where that lowers it. Each species has the spin that is lowest in ωB97M-V, which is the main method. ωB97M(2) is a double hybrid. Its second-order term can fail badly for a partly filled d shell, above all in the first row.", "thermal_terms": "An ideal gas at 1 bar, of rigid rotors with PBE0-D3(BJ)'s unscaled harmonic vibrations. The entropy of modes under about 100 cm⁻¹ is damped by Grimme's formula. Only one conformer counts, so entropies and free energies of floppy molecules are rough. All the methods share these terms, and the spin–orbit shift.", "charges_and_bond_orders": "Intrinsic charges and spin populations come from the DFT code's own form of intrinsic atomic orbitals, and bond orders are Wiberg–Mayer indices in similar orbitals.", "spin_orbit_coupling": "Its shift is that of self-consistent two-component PBE0, in a triple-zeta basis with spin–orbit core potentials on heavy atoms. A light degenerate radical has its first-order lowering instead, and a free F, Cl or Br atom has its hydride's shift plus that lowering (an atom's from the DFT code's built-in PBE atom)."}, "check_against_measurements": "This reaction counts as unchecked, as the check had too few cases like it. On 30 measured transition metals' bond enthalpies (nearly all to F, Cl or methyl, and none of them to Zr or Hf), ωB97M-V is off by a mean of 18 kJ/mol (4.8%), and passes the marks that were set beforehand.", "check_of_the_search": "Of 139 random reactions that were searched again, with 2.5 times the effort and other random starts, 0 of 263 species and 2 of 32 saddles came out over 4 kJ/mol lower. The largest fall in a barrier was 41 kJ/mol (13%). The reaction enthalpies moved by a mean of 0.1 kJ/mol (0.04%). That leaves out 1 whose repeat hadn't ended.", "products_less_reactants": {"enthalpy_at_298_K_kJ_per_mol": {"ωB97M-V": 504.7, "PBE0-D3(BJ)": 493.9, "r²SCAN-D4": 500.9, "ωB97M(2)": 529.1}, "agreement": "The 4 values agree on its sign. They span 35 kJ/mol, or 7% of ωB97M-V's.", "its_parts_kJ_per_mol": {"ωB97M-V electronic energy": 527.0, "spin–orbit shift": -5.1, "PBE0-D3(BJ) zero-point energy": -20.2, "heating to 298 K": 3.0}, "PBE0-D3(BJ)_entropy_at_298_K_J_per_mol_K": 247, "ωB97M-V_Gibbs_energy_at_1_bar_kJ_per_mol": {"298 K": 431, "500 K": 379, "700 K": 327}, "D3(BJ)_dispersion's_part_of_PBE0's_value_kJ_per_mol": 23.8}, "the_broken_bond_in_PBE0-D3(BJ)": {"ligand": "thd", "binds": "by 2 of its 2 possible donor atoms", "distances_Å": {"Ir–O": [2.031, 2.031]}, "sum_of_those_bonds'_orders": 0.74, "ligand's_intrinsic_charge_e": -0.47, "ligand's_Bader_charge_e": -0.61, "electronic_energy_to_part_the_unrelaxed_fragments_kJ_per_mol": 578, "their_relaxation_afterwards_kJ_per_mol": {"the rest": -11, "the ligand": -51}}, "ceilings_on_the_rate": {"method": "A rough ceiling, as no path was searched: the equilibrium constant, times the rate at which the two products would rejoin if every collision of hard spheres 5 Å across did so, and at most kT/h. A barrier to rejoining, a change of spin or the need to line up makes the real rate lower, perhaps by powers of ten. It's the forward rate alone, in the high-pressure limit, so a small molecule at a reactor's pressure can be far slower, and a surface far faster. The rates aren't checked against measurements, and an error of 10 kJ/mol changes one 8-fold at 300 °C. The methods share their entropies, whose error can be tenfold too, and isn't in the spread.", "200 °C": {"log10_of_the_rate_per_s": {"ωB97M-V": -33.1, "PBE0-D3(BJ)": -31.9, "r²SCAN-D4": -32.6, "ωB97M(2)": -35.8}, "spread_across_methods_in_powers_of_ten": 3.9, "in_ωB97M-V": {"set_by": "the products' parting", "ΔH_kJ_per_mol": 505, "log10_of_the_prefactor_of_exp(−ΔH/RT)_per_s": 22.6}}, "300 °C": {"log10_of_the_rate_per_s": {"ωB97M-V": -23.3, "PBE0-D3(BJ)": -22.3, "r²SCAN-D4": -23.0, "ωB97M(2)": -25.5}, "spread_across_methods_in_powers_of_ten": 3.2, "in_ωB97M-V": {"set_by": "the products' parting", "ΔH_kJ_per_mol": 504, "log10_of_the_prefactor_of_exp(−ΔH/RT)_per_s": 22.6}}, "400 °C": {"log10_of_the_rate_per_s": {"ωB97M-V": -16.4, "PBE0-D3(BJ)": -15.6, "r²SCAN-D4": -16.2, "ωB97M(2)": -18.3}, "spread_across_methods_in_powers_of_ten": 2.7, "in_ωB97M-V": {"set_by": "the products' parting", "ΔH_kJ_per_mol": 503, "log10_of_the_prefactor_of_exp(−ΔH/RT)_per_s": 22.6}}}, "species": [{"species": "Ir(thd)(cod)", "name": "(1,5-cyclooctadiene)(2,2,6,6-tetramethyl-3,5-heptanedionato)iridium", "formula": "C19H31IrO2", "spin": "singlet", "spins_tried": ["singlet", "triplet"], "starts_relaxed": {"by the learned potential": 62, "by DFT, until clearly higher": 4}, "in_PBE0-D3(BJ)": {"bonds_to_the_centre": [{"ligand": "thd", "count": 1, "binds": "by 2 of its 2 possible donor atoms", "distances_Å": {"Ir–O": [2.031, 2.031]}, "sum_of_those_bonds'_orders": 0.74, "ligand's_intrinsic_charge_e": -0.47}, {"ligand": "cod", "count": 1, "binds": "by 4 of its 4 possible donor atoms", "distances_Å": {"Ir–C": [2.08, 2.08, 2.092, 2.093]}, "sum_of_those_bonds'_orders": 2.37, "ligand's_intrinsic_charge_e": -0.27}], "angles_degrees": {"O–Ir–O": [90], "O–Ir–cod": [135]}, "centre's_charge_e": {"intrinsic": 0.74, "Bader": 0.79}, "dipole_moment_D": 1.79, "highest_filled_level_eV": -5.59, "orbital_gap_eV": 4.32, "zero_point_energy_kJ_per_mol": 1225.9, "entropy_at_298_K_J_per_mol_K": 659, "strongest_harmonic_infrared_bands_[cm⁻¹,km/mol]": [[1460, 127], [1574, 493], [1618, 536], [3048, 150], [3122, 230]], "atoms_Å": "Ir 0.000 0.000 0.000; C -3.794 -1.285 -2.506; C -3.988 -0.013 -1.674; C -3.775 1.216 -2.563; C -5.405 0.010 -1.118; C -2.903 0.004 -0.600; O -1.724 -0.022 -1.073; C -3.232 0.046 0.756; C -2.335 0.071 1.824; C -2.830 0.111 3.268; C -4.347 0.123 3.398; C -2.259 1.376 3.917; C -2.273 -1.124 3.981; O -1.068 0.063 1.726; H -2.791 -1.319 -2.930; H -4.520 -1.307 -3.321; H -3.941 -2.178 -1.895; H -4.501 1.212 -3.379; H -3.908 2.139 -1.994; H -2.772 1.215 -2.989; H -5.610 -0.860 -0.491; H -5.599 0.913 -0.534; H -6.115 -0.006 -1.946; H -4.279 0.060 1.000; H -4.790 0.999 2.921; H -4.616 0.152 4.456; H -4.800 -0.773 2.967; H -2.548 1.413 4.970; H -2.642 2.274 3.427; H -1.172 1.386 3.852; H -2.665 -2.043 3.538; H -2.562 -1.105 5.034; H -1.186 -1.149 3.918; C 2.725 1.342 0.033; C 2.083 1.679 -1.315; C 0.992 0.706 -1.686; C 1.112 -0.702 -1.628; C 2.391 -1.414 -1.230; C 2.405 -1.743 0.266; C 1.618 -0.743 1.075; C 1.736 0.662 0.962; H 3.599 0.703 -0.103; H 3.093 2.256 0.503; H 2.841 1.737 -2.107; H 1.628 2.671 -1.256; H 0.255 1.103 -2.381; H 0.450 -1.269 -2.279; H 2.489 -2.335 -1.808; H 3.252 -0.799 -1.499; H 3.434 -1.825 0.639; H 1.945 -2.722 0.420; H 1.255 -1.125 2.028; H 1.448 1.242 1.836"}}, {"species": "Ir(cod)", "name": "(1,5-cyclooctadiene)iridium", "formula": "C8H12Ir", "spin": "doublet", "⟨S²⟩_in_ωB97M-V": 0.758, "spins_tried": ["doublet", "quartet"], "starts_relaxed": {"by the learned potential": 46, "by DFT, until clearly higher": 2}, "in_PBE0-D3(BJ)": {"bonds_to_the_centre": [{"ligand": "cod", "count": 1, "binds": "by 4 of its 4 possible donor atoms", "distances_Å": {"Ir–C": [2.071, 2.071, 2.076, 2.076]}, "sum_of_those_bonds'_orders": 2.64, "ligand's_intrinsic_charge_e": -0.36}], "centre's_charge_e": {"intrinsic": 0.36, "Bader": 0.21}, "centre's_intrinsic_spin_population": 0.77, "dipole_moment_D": 0.17, "highest_filled_level_eV": -4.31, "orbital_gap_eV": 2.79, "zero_point_energy_kJ_per_mol": 474.8, "entropy_at_298_K_J_per_mol_K": 383, "strongest_harmonic_infrared_bands_[cm⁻¹,km/mol]": [[387, 34], [3019, 80], [3063, 71], [3108, 66], [3117, 54]], "atoms_Å": "Ir 0.000 0.000 0.000; C 2.768 0.505 0.814; C 1.932 1.067 1.983; C 0.456 0.720 1.887; C -0.498 1.578 1.253; C -0.142 2.872 0.560; C 1.035 2.747 -0.432; C 1.162 1.361 -1.040; C 1.993 0.344 -0.472; H 3.146 -0.483 1.089; H 3.653 1.137 0.660; H 2.336 0.684 2.922; H 2.038 2.153 2.032; H 0.074 0.077 2.680; H -1.521 1.530 1.624; H 0.078 3.660 1.291; H -1.031 3.201 0.017; H 1.973 3.004 0.065; H 0.905 3.484 -1.226; H 1.001 1.306 -2.117; H 2.407 -0.391 -1.161"}}, {"species": "thd", "name": "the neutral radical of the 2,2,6,6-tetramethyl-3,5-heptanedionato ligand", "formula": "C11H19O2", "smiles": "CC(C)(C)C(=O)C=C([O])C(C)(C)C", "spin": "doublet", "⟨S²⟩_in_ωB97M-V": 0.768}], "run_times": ["search over shapes, conformers and spins, with the learned potential OrbMol-v2, 3 runs (21 to 53 atoms): 91 to 1,258 s each on 4 vCPUs (AMD EPYC).", "PBE0-D3(BJ) relaxations and vibrations, in the DFT code (53 atoms): 1,210 s on 32 vCPUs (AMD EPYC).", "single points in four functionals, with PBE0's charges and bond orders, in the DFT code (53 atoms): 616 s on 32 vCPUs (AMD EPYC).", "PBE0-D3(BJ) relaxations and vibrations, in the DFT code (21 atoms): 680 s on 8 vCPUs (AMD EPYC).", "single points in four functionals, with PBE0's charges and bond orders, in the DFT code (21 atoms): 420 s on 8 vCPUs (AMD EPYC).", "PBE0-D3(BJ) relaxations and vibrations, in the DFT code (32 atoms): 229 s on 16 vCPUs (AMD EPYC).", "single points in four functionals, with PBE0's charges and bond orders, in the DFT code (32 atoms): 104 s on 16 vCPUs (AMD EPYC).", "PBE0 single points without and with spin–orbit coupling, in the DFT code (53 atoms): 111 s on 16 vCPUs (AMD EPYC).", "PBE0 single points without and with spin–orbit coupling, in the DFT code, 2 runs (21 to 32 atoms): 120 to 446 s each on 8 vCPUs (AMD EPYC).", "PBE0-D3(BJ) single points of the two unrelaxed fragments, in the DFT code (21 atoms): 41 s on 16 vCPUs (AMD EPYC)."]}